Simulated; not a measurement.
{"formula": "SrAu11Ga", "space_group": "C2/m", "property": "relaxed structure and formation energy", "method": {"name": "r²SCAN", "program": "dft", "known_error": "On alloys and other crystals with few anions or none in our tests, it missed measured formation enthalpies by 0.05 eV per atom and volumes by 1.5% on average. Its competing phases and elements may have used any of our builds. Put on one zero, their energies agreed within 0.13 meV per atom in nine of ten, but about one magnetic run in fifty ended in another state."}, "notes": ["A learned potential took the relaxation's first steps, and DFT finished it. No distortion of lower symmetry was looked for, except any that an order of spins or orbitals brings, so the crystal may be unstable against one.", "The values with spin–orbit coupling rest on a further run, with no atom moved. All the others leave it out.", "The hull is built from a list of measured and predicted phases of these elements, in the same method. Most of those were relaxed by a learned potential and then loosely by DFT, which in a few left the potential's cell as it was.", "In our tests the cohesive energies of 22 transition metals missed by 0.4 eV per atom on average, and a compound carries its elements' errors in proportion.", "The states at the Fermi level are averaged over about 0.1 eV.", "A label such as Au1 counts that element's sites, in the structure's order.", "The formation energy is relative to fcc Sr (ferromagnetic in r²SCAN, unlike the real metal; the moments lower that metal by about 8 meV per Sr atom), fcc Au and α-Ga.", "Our list of phases has no other structure of this formula, so none was compared."], "values": {"formation_energy_eV_per_atom": -0.252, "energy_above_hull_meV_per_atom": 7, "cohesive_energy_eV_per_atom": 3.5, "band_gap_eV": 0.0, "states_at_fermi_level_per_eV_per_atom": 0.25, "unenhanced_sommerfeld_coefficient_mJ_per_K2_per_mol_of_atoms": 0.58, "density_g_per_cm3": 15.48, "volume_Å3_per_atom": 19.17, "magnetic_order": "none", "formation_energy_with_spin_orbit_eV_per_atom": -0.252, "band_gap_with_spin_orbit_eV": 0.0, "states_at_fermi_level_with_spin_orbit_per_eV_per_atom": 0.26, "dimensions_of_bonding": 3, "is_polar": false, "nearest_neighbours_Å": {"Au–Ga": 2.55, "Au–Au": 2.75, "Sr–Au": 3.36}, "neighbours": {"Sr": "18 Au at 3.36 to 3.59 Å", "Au1": "2 Ga at 2.75 Å, 8 Au (4 at 2.79 and 4 at 2.96 Å) and 2 Sr at 3.55 Å [icosahedron]", "Au2": "10 Au at 2.75 to 2.92 Å and 2 Sr at 3.59 Å [icosahedron]", "Au3": "1 Ga at 2.55 Å, 9 Au at 2.78 to 3.16 Å and 2 Sr at 3.41 and 3.49 Å [distorted icosahedron]", "Au4": "11 Au at 2.79 to 3.34 Å, 1 Ga at 3.11 Å and 1 Sr at 3.36 Å", "Ga": "10 Au (4 at 2.55, 2 at 2.75 and 4 at 3.11 Å)"}, "shortest_distances_of_other_pairs_Å": {"Sr–Ga": 3.83}, "lowest_mixture_of_other_formulas": [{"formula": "Sr2Au17", "space_group": "R-3m", "share_of_atoms": 0.731, "formation_energy_eV_per_atom": -0.305, "structure_is_from": "Alexandria"}, {"formula": "Au3Ga2", "space_group": "Pnma", "share_of_atoms": 0.192, "formation_energy_eV_per_atom": -0.187, "structure_is_from": "Alexandria"}, {"formula": "Au", "share_of_atoms": 0.077}], "energy_above_that_mixture_meV_per_atom": 7}, "structure": {"cell": {"a": 5.509, "b": 13.277, "c": 7.109, "beta": 106.5}, "sites": [["Sr", "2a", 0, 0, 0], ["Au", "2c", 0, 0, 0.5], ["Au", "4e", 0.25, 0.25, 0], ["Au", "8j", 0.073, 0.3935, 0.2231], ["Au", "8j", 0.1331, 0.1791, 0.349], ["Ga", "2d", 0, 0.5, 0.5]], "relaxed_in": "r²SCAN", "before_relaxation": {"source": "a calculated one from the Alexandria database", "space_group": "C2/m", "cell": {"a": 5.547, "b": 13.328, "c": 7.284, "beta": 107.09}, "sites": [["Sr", "2a", 0, 0, 0], ["Au", "2c", 0, 0, 0.5], ["Au", "4e", 0.25, 0.25, 0], ["Au", "8j", 0.0777, 0.3931, 0.2245], ["Au", "8j", 0.1352, 0.1791, 0.3484], ["Ga", "2d", 0, 0.5, 0.5]]}}, "notes_on_the_results": {"notes": ["The relaxed crystal is itself among the listed phases, one from Alexandria.", "No lower state came from starting with parallel spins."]}, "run_times": {"relaxation_and_ground_state": ["The learned potential PET-MAD, first guess at the structure, which DFT may not use (13 atoms): 13 s on 4 vCPUs (AMD EPYC).", "r²SCAN single point, 5 runs (13 atoms): from 12 s (160 k-points, light settings) to 78 s (160 k-points, spin-polarised, light settings) on 4 vCPUs, summing to 3.7 min.", "r²SCAN relaxation, 2 runs (13 atoms): 1.7 min (160 k-points, 6 steps) and 2.3 min (420 k-points, 5 steps) on 4 vCPUs (Intel Xeon).", "r²SCAN single point with band energies (13 atoms, 192 k-points, bands at 294 k-points): 3.6 min on 4 vCPUs (Intel Xeon Platinum 8488C).", "r²SCAN single point with density of states (13 atoms, 80 k-points, 640-point k-mesh for the density of states): 40 s on 4 vCPUs (AMD EPYC 9R45).", "r²SCAN+SOC single point with density of states (13 atoms, 80 k-points, 640-point k-mesh for the density of states): 47 s on 16 vCPUs (AMD EPYC).", "Together these used 61 vCPU-minutes."]}}